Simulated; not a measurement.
{"formula": "NbP4O12", "space_group": "C2/c", "property": "effective masses", "method": {"name": "r²SCAN without spin–orbit coupling or phonons, as the bare bands' conductivity masses, averaged over each edge's carriers at 300 K", "program": "The DFT code and BoltzTraP2 26.3.1"}, "notes": ["A carrier's mass is the harmonic mean over directions.", "The distance to the next band is the least at one k-point, among the states within 0.1 eV of the edge.", "The moments are held in their order, which a real crystal may have lost at 300 K. Another order, even of nearly the same energy, can halve or double a heavy mass.", "Values are capped at 50 mₑ. A heavier mass is only rough, and the interpolation's noise can make it far too light.", "Coordinates of k are in the reciprocal axes of the conventional cell.", "The remaining notes are on the crystal's structure and ground state.", "r²SCAN can choose the wrong magnetic order, or give one to a crystal that really has none."], "caution": "Some of these results are doubtful; see the notes after them.", "values": {"electron_mass_mₑ": 36, "electron_masses_by_direction_mₑ": {"along [10−1]": 28, "along b": 36, "at 10° from [101]": 50}, "electron_density_of_states_mass_mₑ": 13, "effective_density_of_conduction_states_at_300_K_per_cm3": 1.2e+21, "conduction_bottom_at": "zone-boundary point k = (1, 0, 0)", "distance_to_the_next_conduction_band_of_its_spin_eV": 0.08, "hole_mass_mₑ": "over 50", "hole_masses_by_direction_mₑ": {"along b": "over 50", "at 9° from c": "over 50", "at 9° from the normal to the bc plane": "over 50"}, "hole_density_of_states_mass_mₑ": 26, "effective_density_of_valence_states_at_300_K_per_cm3": 3.3e+21, "valence_top_at": "zone-boundary point k = (0.5, 0.5, 0)", "distance_to_the_next_valence_band_of_its_spin_eV": 2.58}, "structure": {"cell": {"a": 11.952, "b": 8.305, "c": 10.176, "beta": 117.49}, "sites": [["Nb", "4c", 0.25, 0.25, 0], ["P", "8f", 0.0161, 0.2392, 0.4736], ["P", "8f", 0.176, 0.002, 0.6973], ["O", "8f", 0.0444, 0.3797, 0.4109], ["O", "8f", 0.0482, 0.0938, 0.1458], ["O", "8f", 0.0689, 0.2508, 0.95], ["O", "8f", 0.1426, 0.1512, 0.5891], ["O", "8f", 0.2316, 0.3988, 0.826], ["O", "8f", 0.2168, 0.0595, 0.8518]], "relaxed_in": "r²SCAN", "starting_structure": "a calculated one from the Materials Project"}, "ground_state": {"method": "r²SCAN", "program": "dft", "energy_above_hull_meV_per_atom": 40, "magnetic_order": "antiferromagnetic"}, "notes_on_the_results": {"notes": ["Holes, whose edge lies at the zone-boundary point k = (0.5, 0.5, 0): 250 mₑ along b, 270 at 9° from c and 1100 at 9° from the normal to the bc plane, with a harmonic mean of 350. Their density-of-states mass, with all bands and valleys, is 25.9 mₑ. At the edge's own wavevector, the next band of its spin lies 2.60 eV lower. Among the states within 0.1 eV of the edge, that vertical distance falls to about 2.58 eV.", "The gap of these bands, 0.95 eV, is well under HSE06's, 2.37, so their edges may be other states than the real ones, or have other shapes.", "The remaining notes are on the crystal's structure and ground state.", "Another structure of this formula, one from the Materials Project in space group C2/c too but with its atoms arranged differently, lies 24 meV per atom below the crystal.", "Without a U, the gap in r²SCAN of a compound with moments on an open d shell can be several times too narrow."], "on_the_method": {"known_error": "We have no test on magnets or on bands as narrow as its electrons' and holes', whose masses depend strongly on the functional, and whose real carriers often hop as small polarons."}}, "run_times": {"this_property": ["r²SCAN single point with band energies, 4 runs (34 atoms, 100 k-points, spin-polarised): from 35 s (bands at 48 k-points) to 3.3 min (bands at 320 k-points) on 16 vCPUs, summing to 8.7 min.", "BoltzTraP2, band interpolation and Boltzmann transport (34 atoms, 6 bands, 76 irreducible k-points): 3 s on 4 vCPUs (AMD EPYC).", "Together these used 2.3 vCPU-hours."]}}